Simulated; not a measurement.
{"formula": "Na4VO4", "space_group": "P-1", "property": "Bader charges", "method": {"name": "r²SCAN+U (U = 1 eV on V), with Bader's analysis of the density", "program": "our DFT code", "known_error": "In our tests on over 100 crystals, our DFT code's and VASP's mean charges of an element differed by 0.01 e in the median, and by about 0.3 e at most, in perchlorates, where our DFT code's match a calculation with all the electrons."}, "notes": ["A Bader charge is not an oxidation state: in a salt it's usually smaller, and in an alloy it also counts how the atoms share the space.", "Our own script averages the atoms' charges, and gives any maximum of the density on a bond between two like atoms of a non-metal or metalloid to those atoms.", "The remaining notes are on the crystal's structure and ground state.", "r²SCAN+U can choose the wrong magnetic order, or give one to a crystal that really has none.", "A U can give moments to a compound with one d electron that really has none, as it does the metal SrVO₃, and VO₂, whose ions really pair."], "structure": {"cell": {"a": 5.71, "b": 5.723, "c": 8.521, "alpha": 86.15, "beta": 70.88, "gamma": 68.69}, "sites": [["Na", "2i", 0.0441, 0.2319, 0.4344], ["Na", "2i", 0.2139, 0.7612, 0.1797], ["Na", "2i", 0.226, 0.254, 0.0146], ["Na", "2i", 0.4478, 0.264, 0.6048], ["V", "2i", 0.4016, 0.7823, 0.7562], ["O", "2i", 0.1957, 0.9815, 0.642], ["O", "2i", 0.2219, 0.641, 0.9202], ["O", "2i", 0.3211, 0.4734, 0.376], ["O", "2i", 0.4365, 0.0239, 0.1995]], "relaxed_in": "r²SCAN+U (U = 1 eV on V)", "starting_structure": "a calculated one from the Materials Project"}, "values": {"mean_charges_e": {"Na": 0.86, "V": 2.03, "O": -1.37}, "mean_basin_volumes_Å3": {"Na": 8.9, "V": 8.8, "O": 19.5}}, "ground_state": {"method": "r²SCAN+U", "program": "our DFT code", "energy_above_hull_meV_per_atom": 0, "magnetic_order": "antiferromagnetic"}, "run_times": {"this_property": ["Our DFT code, r²SCAN+U single point with Bader charges (36 atoms, 84 k-points, spin-polarised): 4.1 min on 16 vCPUs (Intel Xeon)."]}}